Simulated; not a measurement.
{"material": "amorphous SiO₂/largely crystalline HfO₂ with an oxide layer of 75% Sn and 25% Na", "family": "dipole layers between amorphous silica and largely crystalline hafnia", "design": {"dopant": "Na", "codopant": "Sn", "share": 75}, "added_cations_1e14_per_cm2": {"Na": 1.81, "Sn": 5.44}, "method": "Learned potentials made this structure. NEP89 quenched the two films, and PET-MAD relaxed them, and then, with every mass set to 25 u, melted the middle of the stack at 5000 K, held it at 3200 K for 4.5 ps, cooled it to 1400 K in 9 ps and then to 100 K, and relaxed it. r²SCAN at 500 eV (PAW, Γ point, dipole correction) then relaxed it for up to 12 steps, towards 0.12 eV/Å. Atoms tagged 0 stayed where the potentials put them, and those tagged 2 moved as one body. The undoped stacks' and crystalline oxides' values were calculated beforehand in the DFT code, with the same PAW files. A threshold shift is the vacuum step of a blank, which is the same stack with a layer of HfO₂, less this stack's.", "check_against_measurements": "This method missed its check: for six elements, differences between mean shifts were 0.32 V off, where 0.25 was allowed and predicting no change gives 0.44. That supports a large change's direction, and not its size. The other quantities are unchecked. No measured shift was compared for Na. No measured shift was compared for Sn.", "limits": "There is no silicon channel, gate metal or fixed charge, and the layer was put at the interface by hand. The potentials have no explicit long-range electrostatics. PET-MAD's energies favour large dipoles more than r²SCAN's do, so it probably exaggerates differences between layers. The slab's free faces can set its gap. The melt's height is fixed by an assumed volume for each oxide, which the added thickness mostly repeats.", "note": "This is one small glass. Its step scatters from glass to glass by 0.6 to 1.2 V, depending on the layer, so only the mean of many is a prediction. A state's shares are as the DFT code divides it among the atoms, and another division would give other shares.", "zero_of_the_shifts": "The blank only adds HfO₂ to HfO₂, which should shift nothing, yet its vacuum step lies 0.26 ± 0.05 V from that of the stack with no layer, for an unknown cause. So the zero of these shifts is unsure by about that much, and those from the blank were mostly more negative than the measured ones.", "threshold_shift_of_all_cells_V": {"mean": -0.454, "standard_error": 0.077, "cells": 123, "mean_from_the_stack_with_no_layer": -0.196}, "r2SCAN": {"vacuum_step_hafnia_less_silica_eV": -1.131, "slab_gap_eV": 2.84, "highest_filled_state_shares": {"Si": 0.0, "O": 0.96, "Hf": 0.02, "Sn": 0.01, "Na": 0.0}, "lowest_empty_state_shares": {"Si": 0.01, "O": 0.57, "Hf": 0.07, "Sn": 0.34, "Na": 0.01}, "threshold_shift_V": -0.802, "largest_force_left_eV_per_angstrom": 0.118, "dopants": {"Na": {"effective_coordination_number": 5.73, "oxygen_bond_angstrom": 2.39, "share_of_its_oxygens_on_Si": 0.92, "share_of_its_oxygens_on_Hf": 0.08}, "Sn": {"effective_coordination_number": 4.96, "oxygen_bond_angstrom": 2.022, "share_of_its_oxygens_on_Si": 0.27, "share_of_its_oxygens_on_Hf": 0.65}}, "Si_O_Si_bridges": 46, "oxygens_on_one_Si": 6, "O_O_bonds": 0}, "structure_from_the_learned_potentials": {"cell_angstrom": [10.5, 10.5, 29.0], "elements": "Si O O O O Si Si O O O Si O Si O O Si Si O Si Si O O O O O O O Si O O Si O O O O O O O Si O Si Si O O Si O Si O O O O Si O O O O Si O O O Si O O Si O O Si O O Si Si Si O Hf Hf O O O O O O O O Hf O Hf O O O O O Hf O Hf O Hf O O O O O Hf Hf O O Hf Hf O O O O O Hf Hf O O O O Hf Hf O O O O Hf Hf O O O O Hf Hf O O Hf Hf O Hf Hf O O O Hf O O O Sn Na O Na O Sn O Sn O Sn O Sn O O Sn O O O O", "tags": "000001011011011100101010101100101100001101100101011011011110000110100100221222121111112221212121122121112212111222111122122112111222222112212211111111111111111111111", "positions_angstrom": [[2.89, 8.423, 5.846], [7.888, 6.806, 6.194], [8.286, 2.009, 7.172], [9.665, 8.575, 5.698], [4.387, 8.602, 5.27], [9.45, 0.183, 12.791], [6.776, 9.222, 8.727], [4.154, 3.633, 9.72], [1.696, 6.82, 12.156], [8.072, 8.752, 7.863], [1.862, 10.493, 13.538], [0.221, 5.796, 10.27], [1.938, 3.24, 6.912], [7.424, 10.417, 9.662], [1.516, 6.101, 16.444], [9.129, 5.864, 10.004], [1.843, 8.073, 8.387], [3.144, 2.26, 6.433], [8.34, 7.844, 12.066], [1.388, 6.0, 6.387], [7.916, 0.812, 12.282], [4.971, 0.527, 5.68], [2.232, 9.366, 12.399], [1.742, 9.541, 5.488], [8.442, 4.92, 11.173], [8.966, 5.626, 8.382], [8.665, 7.386, 10.476], [8.913, 5.075, 12.773], [0.643, 9.047, 7.845], [0.4, 2.81, 6.608], [10.13, 1.804, 10.208], [2.182, 4.626, 6.15], [4.118, 7.685, 11.52], [0.726, 2.892, 10.569], [7.006, 9.18, 5.435], [5.868, 2.868, 6.125], [1.496, 6.551, 7.919], [10.315, 5.756, 6.09], [2.533, 8.047, 11.528], [6.024, 8.227, 9.755], [8.16, 8.385, 6.269], [7.53, 1.188, 10.741], [6.033, 1.924, 10.519], [10.125, 0.452, 6.218], [8.85, 5.644, 6.758], [10.035, 0.458, 11.078], [0.329, 9.528, 6.308], [2.019, 8.282, 9.966], [4.987, 1.571, 8.184], [6.962, 3.681, 17.879], [2.362, 4.493, 11.212], [9.874, 1.693, 7.19], [8.566, 2.322, 10.216], [5.158, 10.057, 11.518], [2.157, 7.042, 5.41], [6.741, 8.078, 12.221], [5.494, 8.513, 11.277], [2.881, 1.749, 10.698], [8.783, 6.667, 13.063], [5.635, 9.435, 7.6], [4.702, 1.822, 6.591], [6.578, 3.609, 8.486], [3.113, 8.473, 7.462], [1.097, 5.424, 11.58], [0.531, 0.838, 13.154], [1.97, 3.516, 8.497], [2.451, 3.247, 10.072], [10.328, 1.296, 8.674], [8.047, 4.34, 6.294], [5.39, 2.776, 9.23], [7.188, 3.207, 7.016], [5.518, 9.542, 5.987], [3.485, 2.1, 21.902], [10.484, 0.629, 23.295], [1.934, 7.585, 18.151], [6.98, 2.099, 21.907], [5.229, 4.587, 23.672], [5.235, 7.028, 23.723], [5.245, 0.711, 19.698], [5.236, 9.836, 23.668], [3.634, 3.696, 17.93], [9.192, 9.301, 17.404], [8.747, 8.715, 19.962], [3.427, 10.188, 19.589], [5.215, 1.935, 16.196], [10.478, 5.429, 19.816], [10.481, 4.627, 21.715], [10.479, 7.35, 21.91], [10.49, 9.878, 21.711], [10.487, 1.253, 17.619], [1.737, 9.833, 23.666], [3.126, 4.836, 16.322], [3.482, 4.628, 21.716], [3.568, 4.858, 19.644], [10.482, 2.102, 21.909], [6.913, 4.86, 19.584], [1.724, 8.696, 20.002], [3.482, 7.348, 21.912], [8.73, 4.587, 23.671], [5.482, 2.515, 12.893], [6.987, 7.346, 21.904], [1.753, 2.299, 18.362], [8.472, 7.533, 18.156], [7.092, 1.169, 18.086], [1.736, 1.775, 23.718], [3.485, 0.629, 23.293], [5.272, 2.148, 18.189], [8.728, 7.031, 23.73], [3.389, 1.192, 18.125], [1.578, 9.871, 15.003], [10.46, 6.979, 18.436], [3.488, 9.873, 21.712], [6.983, 5.88, 23.299], [8.731, 3.217, 22.197], [5.252, 3.453, 19.975], [3.675, 8.78, 18.127], [8.892, 6.026, 16.446], [10.429, 3.994, 18.46], [6.981, 0.631, 23.298], [8.732, 8.467, 22.195], [1.551, 3.471, 16.502], [1.73, 4.583, 23.671], [8.736, 9.84, 23.663], [5.208, 6.03, 19.955], [8.71, 2.335, 18.346], [1.732, 8.464, 22.195], [3.211, 4.076, 14.5], [1.543, 0.759, 19.735], [8.478, 3.424, 20.047], [5.23, 1.78, 23.725], [5.232, 3.219, 22.197], [5.235, 8.465, 22.196], [1.726, 7.025, 23.724], [6.983, 9.876, 21.714], [10.478, 5.879, 23.3], [7.061, 10.192, 19.575], [5.224, 8.771, 20.158], [1.733, 3.217, 22.195], [3.48, 5.878, 23.302], [1.116, 9.343, 17.605], [8.73, 1.78, 23.724], [6.984, 4.624, 21.716], [10.489, 9.978, 19.325], [9.014, 3.329, 16.352], [8.147, 4.333, 13.965], [1.924, 6.066, 19.667], [4.832, 2.954, 14.623], [1.531, 2.923, 13.064], [3.732, 6.284, 17.764], [9.768, 9.291, 9.684], [6.75, 6.281, 17.9], [10.478, 4.746, 16.573], [6.766, 8.803, 18.116], [4.352, 1.275, 11.881], [8.558, 6.067, 19.744], [7.472, 4.62, 15.955], [9.3, 9.069, 12.397], [5.237, 7.537, 18.541], [9.152, 0.065, 14.511], [5.552, 4.682, 15.504], [10.388, 10.198, 16.057], [1.964, 3.438, 20.03], [0.072, 4.776, 12.728], [3.137, 1.046, 13.514], [8.921, 0.761, 19.696]]}, "structure_after_r2SCAN": {"cell_angstrom": [10.5, 10.5, 29.0], "elements": "Si O O O O Si Si O O O Si O Si O O Si Si O Si Si O O O O O O O Si O O Si O O O O O O O Si O Si Si O O Si O Si O O O O Si O O O O Si O O O Si O O Si O O Si O O Si Si Si O Hf Hf O O O O O O O O Hf O Hf O O O O O Hf O Hf O Hf O O O O O Hf Hf O O Hf Hf O O O O O Hf Hf O O O O Hf Hf O O O O Hf Hf O O O O Hf Hf O O Hf Hf O Hf Hf O O O Hf O O O Sn Na O Na O Sn O Sn O Sn O Sn O O Sn O O O O", "tags": "000001011011011100101010101100101100001101100101011011011110000110100100221222121111112221212121122121112212111222111122122112111222222112212211111111111111111111111", "positions_angstrom": [[2.89, 8.423, 5.846], [7.888, 6.806, 6.194], [8.286, 2.009, 7.172], [9.665, 8.575, 5.698], [4.387, 8.602, 5.27], [9.416, 0.117, 12.698], [6.776, 9.222, 8.727], [4.144, 3.601, 9.744], [1.694, 6.786, 12.182], [8.072, 8.752, 7.863], [1.836, 10.421, 13.462], [0.209, 5.808, 10.285], [1.938, 3.24, 6.912], [7.434, 10.402, 9.65], [1.234, 5.792, 16.143], [9.124, 5.857, 9.982], [1.843, 8.073, 8.387], [3.144, 2.26, 6.433], [8.31, 7.809, 12.003], [1.388, 6.0, 6.387], [7.9, 0.774, 12.224], [4.971, 0.527, 5.68], [2.25, 9.349, 12.3], [1.742, 9.541, 5.488], [8.423, 4.893, 11.11], [8.966, 5.626, 8.382], [8.614, 7.359, 10.424], [8.851, 5.053, 12.705], [0.643, 9.047, 7.845], [0.4, 2.81, 6.608], [10.11, 1.815, 10.189], [2.182, 4.626, 6.15], [4.114, 7.603, 11.487], [0.691, 2.908, 10.566], [7.006, 9.18, 5.435], [5.868, 2.868, 6.125], [1.496, 6.551, 7.919], [10.315, 5.756, 6.09], [2.534, 7.984, 11.505], [6.04, 8.175, 9.714], [8.16, 8.385, 6.269], [7.513, 1.186, 10.704], [6.026, 1.884, 10.456], [10.125, 0.452, 6.218], [8.85, 5.644, 6.758], [10.033, 0.464, 11.045], [0.329, 9.528, 6.308], [2.012, 8.241, 9.963], [4.987, 1.571, 8.184], [6.689, 3.336, 17.568], [2.337, 4.479, 11.198], [9.874, 1.693, 7.19], [8.55, 2.321, 10.194], [5.116, 9.985, 11.394], [2.157, 7.042, 5.41], [6.717, 8.056, 12.194], [5.479, 8.441, 11.219], [2.802, 1.696, 10.604], [8.752, 6.645, 13.012], [5.635, 9.435, 7.6], [4.702, 1.822, 6.591], [6.578, 3.609, 8.486], [3.113, 8.473, 7.462], [1.073, 5.402, 11.59], [0.486, 0.76, 13.13], [1.97, 3.516, 8.497], [2.428, 3.241, 10.059], [10.328, 1.296, 8.674], [8.047, 4.34, 6.294], [5.389, 2.78, 9.218], [7.188, 3.207, 7.016], [5.518, 9.542, 5.987], [3.25, 1.741, 21.524], [10.249, 0.27, 22.917], [1.705, 7.248, 17.8], [6.745, 1.74, 21.528], [4.994, 4.228, 23.293], [5.0, 6.669, 23.344], [4.988, 0.341, 19.349], [5.001, 9.477, 23.29], [3.343, 3.366, 17.564], [9.001, 8.998, 17.091], [8.488, 8.374, 19.62], [3.155, 9.846, 19.216], [4.978, 1.562, 15.909], [10.245, 5.124, 19.458], [10.246, 4.268, 21.336], [10.244, 6.992, 21.531], [10.254, 9.52, 21.332], [10.257, 1.01, 17.253], [1.502, 9.475, 23.287], [2.862, 4.566, 15.981], [3.246, 4.269, 21.338], [3.331, 4.519, 19.288], [10.247, 1.743, 21.53], [6.687, 4.521, 19.241], [1.522, 8.357, 19.665], [3.247, 6.99, 21.534], [8.495, 4.228, 23.292], [5.42, 2.375, 12.752], [6.752, 6.988, 21.525], [1.507, 1.983, 18.013], [8.272, 7.221, 17.772], [6.837, 0.823, 17.763], [1.501, 1.416, 23.34], [3.25, 0.27, 22.915], [5.012, 1.793, 17.881], [8.493, 6.672, 23.351], [3.131, 0.858, 17.781], [1.54, 9.708, 14.869], [10.242, 6.762, 18.199], [3.253, 9.514, 21.333], [6.748, 5.522, 22.92], [8.496, 2.858, 21.819], [4.992, 3.109, 19.62], [3.448, 8.444, 17.753], [8.726, 5.753, 16.177], [10.238, 3.717, 18.079], [6.746, 0.272, 22.919], [8.497, 8.108, 21.816], [1.304, 3.144, 16.073], [1.495, 4.224, 23.292], [8.501, 9.481, 23.284], [4.994, 5.686, 19.542], [8.451, 1.99, 17.986], [1.497, 8.105, 21.816], [3.014, 3.854, 14.162], [1.284, 0.439, 19.384], [8.262, 3.087, 19.673], [4.995, 1.421, 23.346], [4.996, 2.86, 21.818], [5.0, 8.106, 21.817], [1.491, 6.667, 23.346], [6.748, 9.518, 21.335], [10.242, 5.52, 22.922], [6.821, 9.839, 19.218], [5.003, 8.401, 19.773], [1.498, 2.858, 21.816], [3.244, 5.52, 22.923], [0.933, 9.064, 17.337], [8.495, 1.421, 23.346], [6.748, 4.266, 21.337], [10.246, 9.608, 19.04], [8.69, 3.053, 16.056], [8.018, 4.29, 13.82], [1.706, 5.733, 19.302], [4.573, 2.664, 14.422], [1.353, 2.816, 12.952], [3.498, 5.97, 17.399], [9.742, 9.295, 9.655], [6.529, 5.926, 17.438], [10.218, 4.38, 16.168], [6.55, 8.446, 17.748], [4.288, 1.177, 11.725], [8.306, 5.733, 19.339], [7.181, 4.443, 15.775], [9.31, 9.02, 12.244], [5.013, 7.2, 18.139], [9.055, -0.091, 14.358], [5.278, 4.399, 15.274], [10.279, 9.944, 15.84], [1.73, 3.108, 19.673], [0.02, 4.757, 12.724], [3.104, 0.988, 13.421], [8.694, 0.416, 19.33]]}, "run_times": ["melt and quench of 2 cells with the learned potential PET-MAD, 64 runs (165 atoms): 2,116 to 9,102 s each on 4 vCPUs (AMD EPYC, Intel Xeon).", "r²SCAN relaxation, 128 runs (165 atoms): 138 to 1,027 s each on 16 vCPUs (AMD EPYC, Intel Xeon).", "HSE06 single point, 4 runs (165 atoms): 750 to 912 s each on 16 vCPUs (Intel Xeon)."]}